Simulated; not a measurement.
{"formula": "Hg3ZnCl8", "space_group": "R-3m", "property": "relaxed structure and formation energy", "method": {"name": "r²SCAN+rVV10", "program": "dft", "known_error": "On layered crystals in our tests, it missed measured formation enthalpies by 0.08 eV per atom and volumes by 1.9% on average. Its competing phases and elements may have used any of our builds. Put on one zero, their energies agreed within 0.13 meV per atom in nine of ten, but about one magnetic run in fifty ended in another state."}, "notes": ["The values with spin–orbit coupling rest on a further run, with no atom moved. All the others leave it out.", "The hull is built from a list of measured and predicted phases of these elements, in the same method. Most of those were relaxed by a learned potential and then loosely by DFT, which in a few left the potential's cell as it was.", "A label such as Cl1 counts that element's sites, in the structure's order.", "The formation energy is relative to solid Hg, hcp Zn and Cl₂ molecules.", "Our list of phases has no other structure of this formula, so none was compared.", "The gap of a halide in r²SCAN+rVV10 is typically 25 to 35% too narrow, by our tests."], "values": {"formation_energy_eV_per_atom": -0.953, "energy_above_hull_meV_per_atom": 37, "cohesive_energy_eV_per_atom": 2.15, "band_gap_eV": 2.56, "gap_is_direct": true, "least_direct_gap_eV": 2.56, "density_g_per_cm3": 5.39, "volume_Å3_per_atom": 24.42, "magnetic_order": "none", "formation_energy_with_spin_orbit_eV_per_atom": -0.944, "band_gap_with_spin_orbit_eV": 2.51, "least_direct_gap_with_spin_orbit_eV": 2.51, "dimensions_of_bonding": 2, "is_polar": false, "nearest_neighbours_Å": {"Zn–Cl": 2.49, "Hg–Cl": 2.65}, "neighbours": {"Hg": "6 Cl (2 at 2.65 and 4 at 2.69 Å) [HgCl₆ octahedron, angles 81 to 99°]", "Zn": "6 Cl at 2.49 Å [ZnCl₆ octahedron]", "Cl1": "3 Hg at 2.65 Å", "Cl2": "1 Zn at 2.49 Å and 2 Hg at 2.69 Å"}, "shortest_distances_of_other_pairs_Å": {"Hg–Hg": 3.82, "Hg–Zn": 3.82}, "lowest_mixture_of_other_formulas": [{"formula": "HgCl2", "space_group": "Pnma", "share_of_atoms": 0.75, "formation_energy_eV_per_atom": -0.845, "structure_is_from": "the Materials Project"}, {"formula": "ZnCl2", "space_group": "P4_2/nmc", "share_of_atoms": 0.25, "formation_energy_eV_per_atom": -1.424, "structure_is_from": "the Materials Project"}], "energy_above_that_mixture_meV_per_atom": 37}, "structure": {"cell": {"a": 7.634, "c": 17.418}, "sites": [["Hg", "9d", 0.5, 0, 0.5], ["Zn", "3b", 0, 0, 0.5], ["Cl", "6c", 0, 0, 0.251], ["Cl", "18h", 0.1546, 0.8454, 0.5814]], "relaxed_in": "r²SCAN+rVV10", "before_relaxation": {"source": "a calculated one from the Alexandria database", "space_group": "C2/m", "cell": {"a": 13.791, "b": 7.65, "c": 7.648, "beta": 122.81}, "sites": [["Hg", "2a", 0, 0, 0], ["Hg", "4e", 0.25, 0.25, 0], ["Zn", "2b", 0, 0.5, 0], ["Cl", "4i", 0.2424, 0, 0.2309], ["Cl", "4i", 0.2779, 0, 0.7812], ["Cl", "8j", 0.0056, 0.266, 0.7783]]}}, "notes_on_the_results": {"notes": ["DFT reaches this structure both by itself and after a learned potential has taken the relaxation's first steps. No distortion of lower symmetry was looked for, except any that an order of spins or orbitals brings, so the crystal may be unstable against one.", "The crystal's relaxation began in space group C2/m with 12 atoms in the primitive cell, and ended within 0.03 Å of the higher symmetry of space group R-3m.", "Through its 6 Cl, Hg shares edges with 4 Hg and 2 Zn. Through its 6 Cl, Zn shares edges with 6 Hg.", "The strongest bonds, judged by their lengths, form layers, and the shortest contact between those is Cl–Cl at 3.56 Å.", "No moments survive from a start with parallel spins.", "The band gap is direct, at Γ."]}, "run_times": {"relaxation_and_ground_state": ["The learned potential PET-MAD, first guess at the structure, which DFT may not use (12 atoms): 16 s on 4 vCPUs (AMD EPYC).", "r²SCAN+rVV10 single point, 3 runs (12 atoms): from 13 s (24 k-points) to 17 s (3×3×3 k-mesh, spin-polarised) on 4 vCPUs (Intel Xeon), summing to 46 s.", "r²SCAN+rVV10 relaxation, 3 runs (12 atoms): from 10 s (5×5×5 k-mesh, 2 steps) to 12 s (3×3×3 k-mesh, 10 steps) on 16 vCPUs (Intel Xeon), summing to 33 s.", "r²SCAN+rVV10 relaxation (12 atoms, 16 k-points, 6 steps): 26 s on 4 vCPUs (Intel Xeon).", "r²SCAN+rVV10 single point with band energies (12 atoms, 36 k-points, bands at 77 k-points): 15 s on 16 vCPUs (Intel Xeon).", "r²SCAN+rVV10 single point with band energies (12 atoms, 36 k-points, bands at 5 k-points): 16 s on 4 vCPUs (Intel Xeon).", "r²SCAN+rVV10+SOC single point with band energies (12 atoms, 24 k-points, bands at 10 k-points): 7 s on 16 vCPUs (Intel Xeon).", "Together these used 22 vCPU-minutes."]}}